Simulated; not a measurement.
{"subject": "Diffusion of one Rh adatom on monolayer MoS₂", "series": ["Adatoms on monolayer MoS₂, in which the adatom changes", "Rh adatoms on free-standing monolayers, in which the monolayer changes"], "substrate": "The cell has Mo₁₆S₃₂ and one adatom, in 12.69 × 12.69 Å at 60°, and is 18.6 Å high. The sheet is free-standing, with no atom held, and its unstrained r²SCAN+rVV10 lattice constant is 3.172 Å. The clean slab was relaxed in each semilocal method, also from one random shake, which found nothing lower by over 0.02 eV.", "method": {"r²SCAN+rVV10": "Plane-wave PAW in the DFT code, with a cutoff of 450 eV (the middle of a smooth one), 2 × 2 k-points centred on Γ, Gaussian smearing of 0.01 eV extrapolated to zero, and a dipole correction. Spin is collinear, with a free moment. Each site and saddle is converged to 0.03 eV/Å on DFT's own forces, and each saddle's DFT curvature along its path is negative or nearly zero, unless a doubt says otherwise. Forces had an SCF tolerance of 1e-6 eV an atom, which is looser than the default. Each energy had the default, and the program's search for lower electronic states.", "rev-vdW-DF2": "Converged in the same way at its own lattice constant (-0.1%), with a cutoff of 420 eV. Its points began at r²SCAN+rVV10's, and it had no search of its own for other sites or paths.", "PBEsol": "Converged in the same way at its own lattice constant (-1.0%), with a cutoff of 420 eV. Its points began at r²SCAN+rVV10's, and it had no search of its own for other sites or paths.", "HSE06+D3(BJ)": "Single points on r²SCAN+rVV10's structures, at 420 eV, with the search for lower electronic states. D3 has its published weights, under which its coefficients can jump along a path, so the barriers are HSE06's without it. Only each route's highest saddle was repeated.", "search": "The learned potential PET-MAD-S v1.6.0, corrected to this case's 27 r²SCAN+rVV10 points, proposed the structures. From 6 unlike places it found 2 sites and traced 2 paths between sites. Exchange with the surface's atoms isn't covered. Every energy here is DFT's, but which sites a saddle joins, and the stability of each point in other directions, rest on that corrected potential.", "left_out": "The energies have no zero-point or thermal part, and no spin–orbit coupling. The cell is neutral, and the surface has no defects but those named."}, "known_errors": ["Against 87 measured barriers on flat faces, mostly of metals, r²SCAN+rVV10's median error is 26% (0.08 eV), more often too high than too low, which misses our mark of 20%. Between cases that share an adatom or a substrate and differ by over 0.1 eV, it has the right order in 169 of 186 pairs, with a mean error of 47% of the mean difference. The measurements have errors too, and those of different laboratories sometimes differ severalfold. Only 9 of them aren't on metals (Ge(001), Si(001), TiO2(110), graphene), and there the median error is 31% (0.09 eV), or 26% in PBEsol.", "Against 26 measured adsorption energies of metal atoms, nearly all on metals, r²SCAN+rVV10's median error is 26% (0.53 eV; always guessing the measured median gives 15%), and it binds too strongly in 21. That misses our mark of 10%.", "A harder search from other starts, begun on another potential, was made for 10 random cases of this sort. It changed 1 of 8 barriers by over 0.03 eV (+0.03 eV), and 1 more had a value in only one of the searches. Rearranged structures are only met by chance, and it met one over 0.1 eV below the usual search's lowest in none of those cases. In one its lowest site was 0.4 eV (15%) higher.", "In 5 random cases on sheets, a wider cell changed barriers by a mean of 0.01 eV (2% of their mean size) and at most 0.02 eV, and adsorption energies by a mean of 0.03 eV (1% of their mean size) and at most 0.08 eV. In 1 case the larger cell gave no barrier."], "meanings": "An adsorption energy is from the clean slab and the free atom, and is negative where the atom binds. A barrier for hopping is the highest saddle on the lowest route that was found from the adatom's lowest site to a copy of it, less that site's energy. A structure counts as rearranged, and not as a site, if an atom of the slab has left its place, or if the adatom lies over 2 Å below where it would touch the slab from above (by covalent radii).", "energies_eV": {"barrier for hopping, in the easiest direction": {"r²SCAN+rVV10": 0.774, "rev-vdW-DF2": 0.788, "PBEsol": 0.869, "HSE06": 0.666}, "adsorption energy": {"r²SCAN+rVV10": -2.976, "rev-vdW-DF2": -3.281, "PBEsol": -3.848, "HSE06+D3(BJ)": -2.719}}, "agreement_between_methods": ["The barrier for hopping spans 0.203 eV among these 4 methods, or 26% of their mean size.", "The adsorption energy spans 1.129 eV among these 4 methods, or 35% of their mean size.", "They agree on the sign of each energy that more than one of them gives."], "rates_per_second": {"about": "At 25, 100, 250 and 400 °C, for crossing one copy of that saddle from the site that its barrier counts from, by transition-state theory with no tunnelling or recrossing. Every method takes r²SCAN+rVV10's prefactors, which treat the adatom alone, on a held slab, as a quantum harmonic oscillator. The prefactors haven't been checked against measurements, and an error of 0.1 eV in a barrier changes a rate 49-fold at 25 °C and 5.6-fold at 400 °C.", "hopping, in the easiest direction": {"prefactor": "5.7e12, 5.6e12, 5.6e12, 5.5e12 (from vibrations of 4.3, 4.5 and 5.4 THz at the site, and 4.3 and 4.5 THz across the saddle)", "r²SCAN+rVV10": "4.7e-1, 2.0e2, 1.9e5, 8.9e6", "rev-vdW-DF2": "2.7e-1, 1.3e2, 1.4e5, 7.0e6", "PBEsol": "1.2e-2, 1.0e1, 2.4e4, 1.7e6", "HSE06": "3.1e1, 5.7e3, 2.1e6, 5.7e7", "fastest_over_slowest": "2.7e3, 5.5e2, 90, 33"}}, "routes_in_r²SCAN+rVV10": {"barrier for hopping, in the easiest direction": "Routes of this height span the whole plane. On the corrected potential one of them has 2 moves, of 1.8 and 1.8 Å, and advances by (1.6, -2.7) Å."}, "sites_and_saddles_in_r²SCAN+rVV10": {"lowest site": {"place": "the site above Mo", "nearest_neighbours_A": "2 S at 2.24, 1 S at 2.26, 1 Mo at 2.73", "height_over_the_clean_slab's_outermost_atom_A": 1.21, "most_displaced_atom_of_the_slab": "S, by 0.14 Å", "adatom's_Bader_charge_e": 0.28, "adatom's_Hirshfeld_moment_muB": 0.68, "cell's_moment_muB": 1.0, "highest_filled_and_lowest_empty_level_at_the_sampled_k_points_from_the_vacuum_eV": {"r²SCAN+rVV10": [-5.25, -4.92], "HSE06+D3(BJ)": [-5.52, -4.4]}, "atoms_around_the_adatom_A": "Rh 0.00 0.00 0.00; S -1.63 1.03 -1.14; S 0.07 -1.93 -1.14; S 1.70 0.98 -1.13; Mo 0.03 0.02 -2.73; S -3.12 -1.80 -1.21; S 0.03 3.71 -1.21; S 3.23 -1.82 -1.21; Mo -1.54 -2.73 -2.76; Mo -3.14 0.03 -2.76"}, "saddle of the hop": {"energy_over_the_lowest_site_eV": 0.774, "place": "0.6 Å from a hexagon's centre", "nearest_neighbours_A": "2 S at 2.22, 1 S at 2.70, 1 Mo at 3.16", "height_over_the_clean_slab's_outermost_atom_A": 1.4, "most_displaced_atom_of_the_slab": "S, by 0.13 Å", "adatom's_Bader_charge_e": 0.32, "adatom's_Hirshfeld_moment_muB": 0.85, "cell's_moment_muB": 1.0, "highest_filled_and_lowest_empty_level_at_the_sampled_k_points_from_the_vacuum_eV": {"r²SCAN+rVV10": [-5.08, -4.53], "HSE06+D3(BJ)": [-5.39, -3.92]}, "adatom's_rough_share_of_the_motion_along_the_path": 0.92, "atoms_around_the_adatom_A": "Rh 0.00 0.00 0.00; S 1.13 -1.32 -1.38; S -0.58 1.64 -1.38; S -2.02 -1.16 -1.36; Mo 1.07 0.62 -2.90; S 2.67 1.54 -1.35; Mo -0.47 -2.14 -2.95; Mo -2.09 0.66 -2.96"}, "other site 1": {"energy_over_the_lowest_site_eV": 0.742, "place": "a hexagon's centre", "nearest_neighbours_A": "1 S at 2.29, 1 S at 2.30, 1 S at 2.38", "height_over_the_clean_slab's_outermost_atom_A": 1.45, "most_displaced_atom_of_the_slab": "S, by 0.06 Å", "adatom's_Bader_charge_e": 0.31, "adatom's_Hirshfeld_moment_muB": 0.79, "cell's_moment_muB": 1.0, "highest_filled_and_lowest_empty_level_at_the_sampled_k_points_from_the_vacuum_eV": {"r²SCAN+rVV10": [-4.91, -4.51]}, "atoms_around_the_adatom_A": "Rh 0.00 0.00 0.00; S 1.62 -0.79 -1.42; S -1.63 -0.78 -1.42; S -0.01 1.89 -1.44; Mo -0.01 -1.71 -3.00; Mo 1.60 1.03 -3.02; Mo -1.61 1.03 -3.02; S -0.01 -3.54 -1.43; S 3.17 1.95 -1.45; S -3.19 1.95 -1.46"}}, "clean_surface": {"band_edges_on_a_Γ_centred_3x3_mesh_from_the_vacuum_eV": {"r²SCAN+rVV10": [-6.16, -4.39], "HSE06+D3(BJ)": [-6.38, -4.23]}, "the_same_at_the_k_points_of_the_adatom's_runs,_which_can_miss_the_edges": {"r²SCAN+rVV10": [-6.16, -4.21], "HSE06+D3(BJ)": [-6.42, -4.01]}}, "free_atom": {"moment_muB": {"r²SCAN+rVV10": 3.0, "rev-vdW-DF2": 3.0, "PBEsol": 3.0, "HSE06+D3(BJ)": 3.0}}, "run_times": ["r²SCAN+rVV10 scan of a sheet's lattice constant in the DFT code (3 atoms): 13 s on 8 vCPUs (AMD EPYC).", "r²SCAN+rVV10 relaxation of a clean slab (48 atoms): 111 s on 16 vCPUs (AMD EPYC).", "search for sites and paths on the learned potential PET-MAD-S v1.6.0 (49 atoms): 71 s on 8 vCPUs (Intel Xeon).", "r²SCAN+rVV10 single points that steer the search in the DFT code, 4 runs (49 atoms): 199 to 463 s each on 16 vCPUs (AMD EPYC, Intel Xeon).", "search for sites and paths on the learned potential PET-MAD-S v1.6.0, corrected to the DFT points so far, 2 runs (49 atoms): 88 to 160 s each on 8 vCPUs (AMD EPYC, Intel Xeon).", "r²SCAN+rVV10 points that settle a minimum, and its search for lower states, in the DFT code, 2 runs (49 atoms): 231 to 716 s each on 16 vCPUs (AMD EPYC, AMD EPYC 9755).", "r²SCAN+rVV10 points that settle a saddle, and its search for lower states, in the DFT code (49 atoms): 476 s on 16 vCPUs (Intel Xeon).", "r²SCAN+rVV10 single point of a clean slab, with the search for lower states, in the DFT code (48 atoms): 105 s on 16 vCPUs (AMD EPYC).", "r²SCAN+rVV10 states of a free atom in the DFT code (1 atoms): 35 s on 8 vCPUs (AMD EPYC).", "r²SCAN+rVV10 single point of a clean slab, for its band edges, in the DFT code (48 atoms): 6 s on one H200.", "r²SCAN+rVV10 single points for the adatom's vibrations in the DFT code, 2 runs (49 atoms): 223 to 259 s each on 16 vCPUs (AMD EPYC 9755, Intel Xeon).", "rev-vdW-DF2 scan of a sheet's lattice constant in the DFT code (3 atoms): 16 s on 8 vCPUs (AMD EPYC).", "rev-vdW-DF2 relaxation of a clean slab, 2 runs (48 atoms): 12 to 43 s each on 16 vCPUs (AMD EPYC).", "rev-vdW-DF2 single point of a clean slab, with the search for lower states, in the DFT code (48 atoms): 37 s on 16 vCPUs (AMD EPYC).", "rev-vdW-DF2 states of a free atom in the DFT code (1 atoms): 26 s on 8 vCPUs (AMD EPYC).", "rev-vdW-DF2 points that settle a minimum, and its search for lower states, in the DFT code (49 atoms): 510 s on 16 vCPUs (AMD EPYC).", "rev-vdW-DF2 points that settle a saddle, and its search for lower states, in the DFT code (49 atoms): 427 s on 16 vCPUs (Intel Xeon).", "PBEsol scan of a sheet's lattice constant in the DFT code (3 atoms): 12 s on 8 vCPUs (AMD EPYC).", "PBEsol relaxation of a clean slab, 2 runs (48 atoms): 7 to 41 s each on 16 vCPUs (AMD EPYC).", "PBEsol single point of a clean slab, with the search for lower states, in the DFT code (48 atoms): 29 s on 16 vCPUs (AMD EPYC).", "PBEsol states of a free atom in the DFT code (1 atoms): 15 s on 8 vCPUs (AMD EPYC).", "PBEsol points that settle a minimum, and its search for lower states, in the DFT code (49 atoms): 323 s on 16 vCPUs (AMD EPYC).", "PBEsol points that settle a saddle, and its search for lower states, in the DFT code (49 atoms): 127 s on 16 vCPUs (AMD EPYC).", "HSE06+D3(BJ) single point of a clean slab, with the search for lower states, in the DFT code (48 atoms): 26 s on one H100.", "HSE06+D3(BJ) states of a free atom in the DFT code (1 atoms): 34 s on 8 vCPUs (AMD EPYC).", "HSE06+D3(BJ) single point of a clean slab, for its band edges, in the DFT code (48 atoms): 9 s on one H100.", "HSE06+D3(BJ) single points, with the search for lower states, in the DFT code (49 atoms): 1,163 s on 32 vCPUs (Intel Xeon)."]}